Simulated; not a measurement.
{"what": "The passage of one Zn atom through monolayer 1H-WS₂ with two S vacancies, one in each face and as close as they can be.", "series": ["Metals through monolayer 1H-WS₂ with two S vacancies, one in each face and as close as they can be (the metal changes)", "Zn through openings in monolayer 1H-WS₂ (the opening changes)", "Zn through sheets with two chalcogen vacancies, one in each face and as close as they can be (the sheet changes)"], "method": "Plane-wave PAW DFT in our DFT code, with a smooth cutoff about 360 eV, Gaussian smearing of 0.01 eV, a dipole correction and a search for lower electronic states at each minimum and top. Structures, and every value that names no other method, are from r²SCAN+rVV10 on Γ alone, at its own lattice constant. The values of HSE06+rVV10, rev-vdW-DF2, RPBE are single points at those structures, and not their own minima or saddles. HSE06's rVV10 has our DFT code's own fitted damping. RPBE has no dispersion. VASP 6.6.1 repeated r²SCAN+rVV10's single points with its own PAW datasets, at 600 eV. Each value under energies includes the change that r²SCAN+rVV10 gave on a Γ-centred 3×3 k-mesh. The periodic cell is neutral, with one guest, and the sheet free-standing, with no substrate, metal film or field. Energies are static, with no zero-point or thermal terms, and with collinear spin and no spin–orbit coupling.", "search": "The learned potential PET-MAD-S 1.6 proposed the structures: it dropped the atom on up to ten spots of each face (or of one, where they're alike) and put it at 16 random places in the sheet, all within 2.4 Å of the defect's middle, and relaxed 13 ways through, of which 3 had their minima relaxed in DFT. The minima and tops given here were then relaxed in r²SCAN+rVV10, with every atom free and the cell fixed, the tops by a climbing elastic band. The atom was also dropped into the widest channel in r²SCAN+rVV10 itself. The path is the lowest over all those hops, which may be joined through copies by symmetry. Hops that looked far lower than the highest weren't climbed. No path was tried on which the atom stays behind in place of one of the sheet's, so a lower route may exist. The landings and the path were chosen on the coarser k-mesh. In choosing the deepest minimum, one more within 0.15 eV of the lowest was also compared on the finer one.", "lab_check": "The barriers are unchecked, as we found no measured one for a metal's passage through a known opening. Against related measurements, mostly on supported sheets or bulk crystals, r²SCAN+rVV10 missed two of our marks. Taking a top under the free atom's energy plus 0.3 eV as passable, it gave 4 of 5 reported outcomes (3 of them inferred with DFT's help), but not the only one that was blocked, Au at bilayer silica. For K on graphene it gave a binding 46% (0.46 eV) stronger, and a height just over 7% lower, than those on graphite, against marks of 25% and 7%. It met our marks on 6 bond lengths in graphene's holes (1.2% off on average; 4 are EXAFS fits of N-doped carbon powders) and on adatoms' sites and magnetism (5 of 6 right, but not Co's site).", "known_errors": "The search can miss a lower path or minimum. A second one, with other random starts and twice the effort, moved 5 of 58 random cases' barriers by over 0.1 eV: one down by 0.4 eV (53%), and four up by 8 to 14%. Another learned potential led DFT to a barrier over 0.1 eV lower in 2 of 27 (by 4 to 5%), and to such a deeper minimum in 1 of 28 (by 7% of its binding). Cells about twice as large moved 10 barriers by 0.05 eV on average (1.5% of their mean, but 45% of the smallest), and their binding energies by up to 7%, though the cases that depend most on the k-mesh weren't among them. In 4 cases VASP, on the same structures, differed by up to 0.02 eV in the barrier (at most 8%) and up to 0.13 eV in the binding energy (29% of that one).", "definitions": "A minimum counts if the guest has pulled none of the sheet's atoms from its place and lies within 3.2 Å of the defect's axis, or else only where no other was found. A landing is the lowest such one that an atom dropped from that side relaxed into, which can lie within the sheet, or at which the proposed paths stopped at over 2.1 Å from the middle on that side, if the way from there has the same top. A barrier is the path's top over that landing, so it leaves out the energy to get away again afterwards. The binding energy is the free atom's and the empty sheet's, less that of the deepest minimum that counts, which needn't lie on the path. A height is over the sheet's middle plane, as that lies about the atom. The solid metal is hcp Zn.", "empty_sheet": {"cell": "W27S52", "unstrained_lattice_constant_A": 3.17, "faces_are_alike": true, "widest_straight_channel_radius_to_the_nuclei_A": 1.73, "cell_moment_muB": {"r²SCAN+rVV10": 0.0, "HSE06+rVV10": 0.0, "rev-vdW-DF2": 0.0, "RPBE": 0.0, "r²SCAN+rVV10 in VASP": 0.0}, "highest_filled_and_lowest_empty_level_from_the_upper_vacuum_eV": {"r²SCAN+rVV10": [-5.91, -4.51], "HSE06+rVV10": [-6.19, -4.34]}, "about": "This is the lowest form that was found from starts near the plain cut. One whose atoms have hopped to other sites could be lower.", "largest_move_as_the_opening_relaxed_A": 0.19}, "free_atom_moment_muB": {"r²SCAN+rVV10": 0.0, "HSE06+rVV10": 0.0, "rev-vdW-DF2": 0.0, "RPBE": 0.0, "r²SCAN+rVV10 in VASP": 0.0}, "energies": {"barrier_from_above_eV": {"r²SCAN+rVV10": 3.37, "HSE06+rVV10": 3.27, "rev-vdW-DF2": 3.9, "RPBE": 4.39, "r²SCAN+rVV10 in VASP": 3.4}, "binding_energy_eV": {"r²SCAN+rVV10": 0.25, "HSE06+rVV10": 0.28, "rev-vdW-DF2": 0.2, "RPBE": -0.14, "r²SCAN+rVV10 in VASP": 0.26}, "top_over_the_free_atom_eV": {"r²SCAN+rVV10": 3.12, "HSE06+rVV10": 2.99, "rev-vdW-DF2": 3.7, "RPBE": 4.53, "r²SCAN+rVV10 in VASP": 3.14}, "deepest_minimum_over_the_solid_metal_eV": {"r²SCAN+rVV10": 1.43}, "top_over_the_solid_metal_eV": {"r²SCAN+rVV10": 4.81}, "deepest_minimum_over_an_adatom_on_the_perfect_sheet_eV": {"r²SCAN+rVV10": -0.08, "HSE06+rVV10": -0.09, "rev-vdW-DF2": -0.06, "RPBE": 0.02}, "top_over_an_adatom_on_the_perfect_sheet_eV": {"r²SCAN+rVV10": 3.29, "HSE06+rVV10": 3.19, "rev-vdW-DF2": 3.84, "RPBE": 4.4}}, "agreement": {"barrier_from_above": "The 4 functionals span 1.12 eV (33% of r²SCAN+rVV10's value), and agree on the sign.", "binding_energy": "The 4 functionals span 0.42 eV (168% of r²SCAN+rVV10's value), and differ in sign.", "top_over_the_free_atom": "The 4 functionals span 1.54 eV (49% of r²SCAN+rVV10's value), and agree on the sign."}, "rates": {"about": "log₁₀ of the passages a second of an atom at the upper landing, by Arrhenius's law with an assumed, and not calculated, attempt frequency of 10¹³ per second. It leaves out getting away on the far side, and the atom's leaving by easier ways.", "at_100_C": {"r²SCAN+rVV10": -32.5, "HSE06+rVV10": -31.2, "rev-vdW-DF2": -39.7, "RPBE": -46.3, "spread_in_decades": 15.1}, "at_400_C": {"r²SCAN+rVV10": -12.2, "HSE06+rVV10": -11.5, "rev-vdW-DF2": -16.2, "RPBE": -19.9, "spread_in_decades": 8.4}}, "landing_from_above": {"height_A": 3.76, "nearest_neighbours_A": {"S": [3.76, 3.76, 3.76, 3.77, 3.77, 3.77], "W": [4.11, 4.11, 4.11]}, "guest_hirshfeld_moment_muB": 0.0, "guest_bader_charge_e": 0.03, "largest_move_of_a_sheet_atom_A": 0.01, "cell_moment_muB": {"r²SCAN+rVV10": 0.0, "HSE06+rVV10": 0.0, "rev-vdW-DF2": 0.0, "RPBE": 0.0, "r²SCAN+rVV10 in VASP": 0.0}, "highest_filled_and_lowest_empty_level_from_the_upper_vacuum_eV": {"r²SCAN+rVV10": [-5.81, -4.57], "HSE06+rVV10": [-5.93, -4.38]}}, "top_of_the_path": {"height_A": 0.0, "nearest_neighbours_A": {"W": [2.37, 2.44, 2.53, 2.92]}, "guest_hirshfeld_moment_muB": 0.0, "guest_bader_charge_e": -0.01, "sheet_bonds_opened": ["W–W from 2.84 to 4.75 Å", "W–W from 2.84 to 4.38 Å"], "sheet_bonds_made": ["S–W from 4.14 to 2.58 Å", "S–W from 4.14 to 2.58 Å"], "largest_move_of_a_sheet_atom_A": 1.58, "cell_moment_muB": {"r²SCAN+rVV10": 0.0, "HSE06+rVV10": 0.0, "rev-vdW-DF2": 0.0, "RPBE": 0.0, "r²SCAN+rVV10 in VASP": 0.0}, "highest_filled_and_lowest_empty_level_from_the_upper_vacuum_eV": {"r²SCAN+rVV10": [-5.48, -4.64], "HSE06+rVV10": [-5.78, -4.5]}, "energy_of_bending_the_sheet_alone_eV": 5.54}, "path": {"about": "From above to below, in r²SCAN+rVV10, without the finer mesh. Energies count from the landing from above, and the images' include the smearing's entropy.", "steps": [{"minimum_eV": 0.0, "height_A": 3.76, "nearest_neighbours_A": {"S": [3.76, 3.76, 3.76, 3.77, 3.77, 3.77], "W": [4.11, 4.11, 4.11]}}, {"hop": "climbed", "top_eV": 0.25, "images_height_A": [3.76, 3.31, 2.81, 2.34, 1.94], "images_eV": [0.0, 0.06, 0.25, -0.02, 0.02], "images_cell_moment_muB": [0.0, 0.0, 0.0, 2.0, 0.0]}, {"minimum_eV": 0.02, "height_A": 1.94, "nearest_neighbours_A": {"W": [2.57, 2.62, 2.62]}}, {"hop": "climbed", "top_eV": 3.32, "images_height_A": [1.94, 1.64, 1.25, 0.75, 0.0, -0.94, -1.26, -1.64, -1.94], "images_eV": [0.02, 0.81, 3.06, 3.08, 3.32, 3.04, 3.05, 0.79, 0.02], "images_cell_moment_muB": [0, 0, 0, 0, 0, 0, 0, 0, 0]}, {"minimum_eV": 0.02, "height_A": -1.94, "nearest_neighbours_A": {"W": [2.57, 2.62, 2.62]}}, {"hop": "a copy of another by symmetry", "top_eV": 0.25, "images_height_A": [-1.94, -2.34, -2.81, -3.31, -3.76], "images_eV": [0.02, -0.02, 0.25, 0.06, 0.0], "images_cell_moment_muB": [0.0, 2.0, 0.0, 0.0, 0.0]}, {"minimum_eV": 0.0, "height_A": -3.76, "nearest_neighbours_A": {"S": [3.76, 3.76, 3.76, 3.77, 3.77, 3.77], "W": [4.11, 4.11, 4.11]}}], "crosses_this_far_from_the_axis_A": 0.9, "higher_paths_tops_eV": [3.92, 3.92]}, "structures": {"about": "Cartesian positions in Å, from r²SCAN+rVV10, of the guest and of 24 of the sheet's atoms about its way.", "cell": [[14.265, 8.236, 0.0], [-14.265, 8.236, 0.0], [0.0, 0.0, 17.0]], "empty": ["W 3.12 -1.80 0.00", "W 1.42 0.82 0.00", "S 3.05 0.02 1.56", "S 3.05 0.02 -1.56", "S -4.74 2.74 1.56", "S -4.74 2.74 -1.56", "W 4.71 0.92 0.00", "W -1.42 0.82 0.00", "W -3.15 3.62 0.00", "S -1.54 2.64 1.56", "S -1.54 2.64 -1.56", "W 0.00 3.60 0.00", "S 1.54 2.64 1.56", "S 1.54 2.64 -1.56", "W 3.15 3.62 0.00", "W -3.12 -1.80 0.00", "S -1.51 -2.65 1.56", "S -1.51 -2.65 -1.56", "W 0.00 -1.64 0.00", "S 1.51 -2.65 1.56", "S 1.51 -2.65 -1.56", "W -4.71 0.92 0.00", "S -3.05 0.02 1.56", "S -3.05 0.02 -1.56"], "landing_from_above": ["Zn 0.00 0.00 3.76", "W 3.12 -1.80 0.00", "W 1.42 0.82 -0.01", "S 3.05 0.02 1.56", "S 3.06 0.02 -1.56", "S -4.74 2.74 1.56", "S -4.74 2.74 -1.56", "W 4.71 0.92 0.00", "W -1.42 0.82 -0.01", "W -3.15 3.62 0.00", "S -1.54 2.63 1.56", "S -1.54 2.64 -1.56", "W 0.00 3.60 0.00", "S 1.54 2.63 1.56", "S 1.54 2.64 -1.56", "W 3.15 3.62 0.00", "W -3.12 -1.80 0.00", "S -1.51 -2.65 1.56", "S -1.51 -2.65 -1.56", "W 0.00 -1.64 -0.01", "S 1.51 -2.65 1.56", "S 1.51 -2.65 -1.56", "W -4.71 0.92 0.00", "S -3.05 0.02 1.56", "S -3.06 0.02 -1.56"], "top_of_the_path": ["Zn -0.53 0.76 0.00", "W 3.26 -1.83 0.00", "W 1.84 0.79 0.00", "S 3.29 -0.06 1.62", "S 3.29 -0.06 -1.62", "S -4.61 2.64 1.49", "S -4.61 2.64 -1.49", "W 4.85 0.85 0.00", "W -2.87 1.45 0.00", "W -3.03 3.96 0.00", "S -1.53 2.74 1.57", "S -1.53 2.74 -1.57", "W 0.12 3.61 0.00", "S 1.66 2.64 1.57", "S 1.66 2.64 -1.57", "W 3.20 3.61 0.00", "W -3.21 -1.81 0.00", "S -1.47 -2.54 1.53", "S -1.47 -2.54 -1.53", "W 0.22 -1.65 0.00", "S 1.64 -2.64 1.58", "S 1.64 -2.64 -1.58", "W -5.18 0.62 0.00", "S -3.50 -0.12 1.65", "S -3.50 -0.12 -1.65"]}, "run_times": ["relaxation with r²SCAN+rVV10 in our DFT code (3 atoms): 5 s on 8 vCPUs (AMD EPYC).", "starting structures, relaxed by the learned potential PET-MAD-S 1.6 (79 atoms): 45 s on 4 vCPUs (AMD EPYC).", "r²SCAN+rVV10 relaxations in our DFT code, with searches for lower electronic states, 17 runs (79 to 80 atoms): 65 to 282 s each on 16 vCPUs (AMD EPYC, Intel Xeon).", "a search for resting places and paths, by the learned potential PET-MAD-S 1.6 (80 atoms): 2,220 s on 8 vCPUs (AMD EPYC).", "r²SCAN+rVV10 climbing elastic band in our DFT code, with a search for lower electronic states at its top, 5 runs (80 atoms): 362 to 1,498 s each on 16 vCPUs (AMD EPYC).", "single points in our DFT code, with searches for lower electronic states, by r²SCAN+rVV10, rev-vdW-DF2, RPBE, 5 runs (1 to 80 atoms): 23 to 750 s each on 16 vCPUs (AMD EPYC, AMD EPYC 9755, Intel Xeon).", "HSE06+rVV10 single point in our DFT code, started from r²SCAN+rVV10's, with searches for lower electronic states, 4 runs (1 to 80 atoms): 18 to 38 s each on one H200.", "single points in our DFT code, with searches for lower electronic states, by r²SCAN+rVV10 (79 atoms): 212 s on 16 vCPUs (Intel Xeon).", "r²SCAN+rVV10 relaxation of the solid metal in our DFT code (2 atoms): 17 s on 8 vCPUs (AMD EPYC)."]}